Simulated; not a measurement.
{"formula": "Ca2PuO4", "space_group": "Pbam", "property": "refractive index and optical absorption", "method": {"name": "r²SCAN by independent particles, moved to HSE06's gap, without excitons, local fields, phonons or spin–orbit coupling", "program": "dft", "known_error": "We have no test on magnets, and in our tests on 54 other crystals with direct gaps over 1.2 eV, it missed the refractive index measured below the gap by 3% on average."}, "notes": ["Spin–orbit coupling, which is left out, splits a partly filled f shell, and may change the gap and this spectrum markedly.", "The onsets share the error of HSE06's gap. We have no test on such magnets, and in our tests on four magnetic dioxides of actinides HSE06 missed the measured gap by 0.3 eV on average.", "The remaining notes are on the crystal's structure and ground state.", "A partly filled 5f shell has several states in r²SCAN, and a calculation can end in one that is up to 0.1 eV per atom above the lowest, with another gap and another ranking of the magnetic orders.", "r²SCAN puts the filled 5f levels of plutonium too high and the empty ones too low, so the real gap may be much wider than r²SCAN's, as it was by 1.5 to 2 eV in our tests of three dioxides.", "r²SCAN can choose the wrong magnetic order, or give one to a crystal that really has none."], "caution": "Some of these results are doubtful; see the notes after them.", "structure": {"cell": {"a": 5.804, "b": 9.886, "c": 3.488}, "sites": [["Ca", "4g", 0.0617, 0.3213, 0], ["Pu", "2b", 0, 0, 0.5], ["O", "4g", 0.2397, 0.0417, 0], ["O", "4h", 0.1513, 0.7983, 0.5]], "relaxed_in": "r²SCAN", "starting_structure": "a calculated one from the Alexandria database"}, "values": {"refractive_index_at_long_wavelengths": 1.93, "electronic_permittivity": 3.74, "refractive_index_at_589_nm": 1.97, "refractive_index_at_589_nm_by_polarisation": {"along a": 1.93, "along b": 1.98, "along c": 2.0}, "birefringence_at_long_wavelengths": 0.062, "birefringence_at_589_nm": 0.07, "abbe_number": 35, "onset_of_direct_absorption_at_1_per_μm_eV": 3.6, "onset_above_band_gap_eV": 0.08, "onset_of_direct_absorption_at_10_per_μm_eV": 5.04, "direct_absorption_at_589_nm_per_μm": 0, "efficiency_of_an_ideal_solar_cell_0.5_μm_thick_by_direct_absorption_percent": 0.8}, "ground_state": {"method": "r²SCAN", "program": "dft", "energy_above_hull_meV_per_atom": 36, "magnetic_order": "antiferromagnetic"}, "notes_on_the_results": {"notes": ["Every transition is moved up by 2.13 eV, which makes the least direct gap 3.56 eV, as in HSE06. The band gap in HSE06 is 3.52 eV, and without phonons nothing is absorbed between the two.", "The transition across r²SCAN's least direct gap is forbidden or nearly so: its Kane energy 2|p|²/m is under 0.01 eV. No transition at that point up to 3.0 eV higher has a mean Kane energy of 1 eV.", "Some polarisation reaches 1 per μm at 3.58 eV, and at 3.72 eV all of them do, a spread of 0.14 eV. By axis, it is first reached at 3.63 eV along a, 3.58 eV along b and 3.72 eV along c.", "Up to 11 eV, the mean ε₂, smoothed by 0.1 eV, has peaks of 0.32 at 4.0 eV, 0.55 at 5.0 eV and 3.9 at 8.2 eV.", "The shift exceeds the gap that it corrects, so the strength of the absorption near the edge is uncertain. Where that absorption is strong, the index is uncertain too, even at long wavelengths. In a magnet one shift for all transitions is crude, and those within an ion's own shell, which colour many such crystals, are missing. With Pu, spin–orbit coupling could lower the edge by anything from almost nothing to about 1.2 eV, and no value from this spectrum is corrected for that. If p, d or f levels of Pu form a band edge, spin–orbit coupling mixes them, which can brighten a weak or forbidden transition, though not one that parity forbids, and can shrink the spread between polarisations. r²SCAN misplaces the f levels of Pu, so the transitions from or to them are unreliable.", "The remaining notes are on the crystal's structure and ground state.", "The ground state's moments on plutonium are the spins alone, without the orbital moments that spin–orbit coupling brings. The real moments on plutonium, and their order, may be quite different, or they may vanish."]}, "run_times": {"this_property": ["HSE06 single point with band energies, 2 runs (28 atoms, 3×3×3 k-mesh, bands at 6 k-points, spin-polarised): 13 to 20 min each on 16 vCPUs (Intel Xeon).", "PBEsol+U single point, 2 runs (28 atoms, 12 k-points, spin-polarised): 27 to 42 s each on 4 vCPUs (Intel Xeon).", "PBEsol+U search for the lowest filling of the orbitals (28 atoms, 12 k-points, spin-polarised, light settings): 3.8 min on 4 vCPUs (Intel Xeon).", "r²SCAN single point with independent-particle optics, 2 runs (28 atoms, 96 k-points, spin-polarised): 1.7 min (1 k-point for the optics, 125 empty bands) and 22 min (173 empty bands, k·p interpolation between the k-points) on 16 vCPUs.", "Together these used 15 vCPU-hours."]}}